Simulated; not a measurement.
{"formula": "CsSn2Cl5", "space_group": "I4/mcm", "property": "pair of antisites", "of": {"defect": "Cs and Sn on each other's sites", "charge": 0}, "method": {"name": "r²SCAN+rVV10 supercell, relaxed in a fixed cell", "program": "dft", "known_error": "It wasn't checked against measurement; in our tests larger cells changed it by up to 0.52 eV, and may change it by more where the two atoms aren't neighbours or leave their sites."}, "notes": ["Two nearby atoms of unlike elements, from among Cs and Sn, were exchanged in a supercell of 64 atoms that repeats every 11.4 Å, and all atoms were relaxed in the fixed cell.", "Only the neutral defect was calculated, though in a crystal with a gap a charged one may cost less.", "The values leave out spin–orbit coupling.", "The remaining notes are on the crystal's structure and ground state.", "The gap of a halide in r²SCAN+rVV10 is typically 25 to 35% too narrow, by our tests."], "values": {"energy_to_exchange_two_nearby_atoms_eV": 0.73}, "structure": {"cell": {"a": 8.067, "c": 14.77}, "sites": [["Cs", "4a", 0, 0, 0.25], ["Sn", "8h", 0.1788, 0.6788, 0], ["Cl", "4c", 0, 0, 0], ["Cl", "16l", 0.1643, 0.6643, 0.3738]], "relaxed_in": "r²SCAN+rVV10", "starting_structure": "a measured one from the Crystallography Open Database"}, "ground_state": {"method": "r²SCAN+rVV10", "program": "dft", "energy_above_hull_meV_per_atom": 0, "magnetic_order": "none"}, "notes_on_the_results": {"notes": ["The pair is Cs–Sn (4.74 Å), whose exchange takes 0.73 eV.", "The mean distance to the atoms that were nearest to each site goes from 3.56 to 3.47 Å with Sn on Cs's site (10 Cl, which end at 2.55 to 4.36 Å) and from 2.58 to 3.39 Å with Cs on Sn's site (2 Cl). Those atoms are each site's nearest before the swap, and needn't be so afterwards. The distances that shorten by 0.4 Å or more, to under 3.6 Å, are 2 Cl–Sn from 3.53 to 2.55 Å, 1 Cl–Sn from 3.34 to 2.60 Å, 1 Cl–Sn from 3.53 to 2.68 Å and 1 Cl–Cl from 4.52 to 3.60 Å. In all, 1 Sn and 1 Cl move by 0.8 Å.", "The crystal's gap in r²SCAN+rVV10 is 3.26 eV, and the swap leaves no level deep in it, and no free electrons or holes.", "A learned potential (PET-OMat) gave DFT its first guess, and found no other low minimum by pushing the atoms around this pair, leaving aside any in which it goes back."]}, "run_times": {"this_property": ["The learned potential PET-OMat, relaxations of a supercell with an antisite pair (64 atoms, 1 defect position): 1.8 min on 16 vCPUs (AMD EPYC).", "r²SCAN+rVV10 relaxation in a fixed cell, 2 runs (64 atoms, 4 k-points): 36 s (8 steps) and 48 s (10 steps) on 16 vCPUs (AMD EPYC).", "r²SCAN+rVV10 single point, 4 runs (64 atoms): from 27 s (8 k-points) to 33 s (4 k-points, spin-polarised) on 16 vCPUs (AMD EPYC), summing to 1.9 min.", "r²SCAN+rVV10 single point (16 atoms, 32 k-points): 13 s on 4 vCPUs (AMD EPYC).", "Together these used 82 vCPU-minutes.", "Its runs, timed or not, include those on the perfect crystal."]}}